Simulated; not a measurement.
{"formula": "FrNaBr2", "space_group": "P4/nmm", "property": "refractive index and optical absorption", "method": {"name": "r²SCAN+rVV10 by independent particles, moved to HSE06's gap, without excitons, local fields, phonons or spin–orbit coupling", "program": "dft", "known_error": "In our tests on 54 crystals with direct gaps over 1.2 eV, it missed the refractive index measured below the gap by 3% on average, while Abbe numbers were about a quarter too high, and absorption near the edge was often only half the measured."}, "notes": ["The onsets rest on HSE06's gap, which is too narrow in such halides, and leave out excitons, which lower a real edge and so take back part of that error. In our tests on five, that gap lay from 1.5 eV under the measured edge of absorption to 0.3 above it.", "The remaining notes are on the crystal's structure and ground state.", "Nearly all the compounds of Fr from which the hull is built are copies of like elements' compounds, so a missing competing phase is likelier than usual.", "The gap of a halide in r²SCAN+rVV10 is typically 25 to 35% too narrow, by our tests.", "With spin–orbit coupling a gap in r²SCAN+rVV10 is usually too narrow, so it needn't be nearer the real one than the gap without."], "caution": "Some of these results are doubtful; see the notes after them.", "values": {"refractive_index_at_long_wavelengths": 1.67, "electronic_permittivity": 2.78, "refractive_index_at_589_nm": 1.69, "refractive_index_at_589_nm_by_polarisation": {"across c": 1.69, "along c": 1.7}, "birefringence_at_long_wavelengths": 0.004, "birefringence_at_589_nm": 0.005, "abbe_number": 36, "onset_of_direct_absorption_at_1_per_μm_eV": 5.18, "onset_above_band_gap_eV": 0.08, "onset_of_direct_absorption_at_10_per_μm_eV": 6.17, "direct_absorption_at_589_nm_per_μm": 0, "efficiency_of_an_ideal_solar_cell_0.5_μm_thick_by_direct_absorption_percent": 0.0}, "structure": {"origin_choice": 2, "cell": {"a": 5.397, "c": 10.394}, "sites": [["Fr", "2c", 0.25, 0.25, 0.3018], ["Na", "2c", 0.25, 0.25, 0.9128], ["Br", "2a", 0.75, 0.25, 0], ["Br", "2c", 0.25, 0.25, 0.6482]], "relaxed_in": "r²SCAN+rVV10", "starting_structure": "a guess, made by putting other elements into another crystal's structure, with its cell estimated from like compounds, by learned potentials and a fit to DFT's volumes"}, "ground_state": {"method": "r²SCAN+rVV10", "program": "dft", "energy_above_hull_meV_per_atom": 47, "magnetic_order": "none"}, "notes_on_the_results": {"notes": ["Every transition is moved up by 0.59 eV, which makes the least direct gap 5.15 eV, as in HSE06. The band gap in HSE06 is 5.10 eV, and without phonons nothing is absorbed between the two.", "The transition across r²SCAN+rVV10's least direct gap, at Γ, is allowed: its Kane energy 2|p|²/m is 4.98 eV, as a mean over polarisations (7.5 across c and 0.00 along c). That is summed over the 2 transitions within about 0.03 eV of the lowest. Another strong transition lies only 0.14 eV higher, and isn't counted.", "Some polarisation reaches 1 per μm at 5.16 eV, and at 5.31 eV all of them do, a spread of 0.14 eV. By axis, it is first reached at 5.16 eV across c and 5.31 eV along c.", "Up to 12 eV, the mean ε₂, smoothed by 0.1 eV, has peaks of 3.8 at 7.9 eV and 3.4 at 9.1 eV.", "Spin–orbit coupling, which is left out, narrows the least direct gap by 0.21 eV, and may move the onsets by as much."]}, "run_times": {"this_property": ["HSE06 single point with band energies (8 atoms, 18 k-points, bands at 5 k-points): 18 s on 16 vCPUs (Intel Xeon).", "r²SCAN+rVV10 single point with independent-particle optics, 2 runs (8 atoms, 64 k-points): 26 s (1 k-point for the optics, 28 empty bands) and 2.3 min (52 empty bands, k·p interpolation between the k-points) on 4 vCPUs (Intel Xeon).", "Together these used 16 vCPU-minutes."]}}